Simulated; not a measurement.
{"formula": "C14H4Cl2N2O6", "space_group": "P2_1/c", "property": "orbital make-up of the electronic states", "method": {"name": "r²SCAN+rVV10, with Löwdin's projections of the states", "program": "our DFT code", "known_error": "In our tests on 61 crystals, our DFT code and VASP agreed within 0.05 eV on a centre and 1 point on a share nine times in ten, but another choice of orbitals often changes a share by 10 to 60% of itself, and typically moves a centre by 0.1 eV, or by 0.3 for an early metal's d and 0.7 for a metal's p."}, "notes": ["Our DFT code projects the states on free atoms' orbitals, made orthogonal by Löwdin's method, and our own script averages over energy, so counts and shares are approximate.", "A shell's centre is the mean energy of the middle 80% of its filled states, over all its element's atoms, and its marks are the means around their 10% and 90% points. Its count includes its share of the bonds, so a formally empty shell has one too.", "Energies are from the valence-band top, and states are counted down to −12 eV. A shell may have gaps between its marks, so its centre is a mean and needn't be a level. Weight in a distant band can pull a mark far out, and the centre too.", "The shares of the highest filled and the lowest empty state are means over any states that are degenerate with them. Those within 0.3 eV can differ, since a flatter band nearby can outweigh that state.", "The rest of the states lies in shells that aren't named, such as most elements' outer s, or in no orbital, as between the atoms.", "The remaining notes are on the crystal's structure and ground state.", "In a crystal of molecules, the gap in r²SCAN+rVV10 was typically 35 to 45% narrower than by G₀W₀ in our tests."], "caution": "Some of these results are doubtful; see the notes after them.", "values": {"filled_shells": {"C 2p": {"electrons_per_atom": 2.6, "centre_eV": -5.01, "lower_mark_eV": -9.9, "upper_mark_eV": -0.8}, "H 1s": {"electrons_per_atom": 0.7, "centre_eV": -5.65, "lower_mark_eV": -10.1, "upper_mark_eV": -3.5}, "O 2p": {"electrons_per_atom": 4.4, "centre_eV": -3.43, "lower_mark_eV": -8.0, "upper_mark_eV": -0.6}, "N 2p": {"electrons_per_atom": 1.9, "centre_eV": -7.74, "lower_mark_eV": -9.7, "upper_mark_eV": -6.0}, "Cl 3p": {"electrons_per_atom": 5.0, "centre_eV": -2.55, "lower_mark_eV": -6.1, "upper_mark_eV": -0.3}}, "shares_within_0.3_eV_of_the_valence_band_top_percent": {"O 2p": 38, "C 2p": 36, "Cl 3p": 23, "the rest": 2}, "shares_within_0.3_eV_of_the_conduction_band_bottom_percent": {"C 2p": 66, "O 2p": 30, "Cl 3p": 1, "N 2p": 1, "the rest": 2}, "shares_of_the_highest_filled_state_percent": {"O 2p": 50, "Cl 3p": 23, "C 2p": 22, "H 1s": 1, "the rest": 4}, "shares_of_the_lowest_empty_state_percent": {"C 2p": 68, "O 2p": 28, "Cl 3p": 2, "the rest": 2}}, "structure": {"cell": {"a": 5.858, "b": 11.328, "c": 9.735, "beta": 95.28}, "sites": [["C", "4e", 0.0118, 0.1303, 0.4933], ["C", "4e", 0.0237, 0.2464, 0.9804], ["C", "4e", 0.1357, 0.5709, 0.9126], ["C", "4e", 0.1511, 0.0601, 0.4156], ["C", "4e", 0.1764, 0.1939, 0.8973], ["C", "4e", 0.3019, 0.1158, 0.3347], ["C", "4e", 0.3189, 0.2373, 0.3249], ["H", "4e", 0.1829, 0.0988, 0.8902], ["H", "4e", 0.4407, 0.2225, 0.7615], ["O", "4e", 0.2376, 0.6249, 0.8286], ["O", "4e", 0.3636, 0.5123, 0.184], ["O", "4e", 0.4114, 0.043, 0.1302], ["N", "4e", 0.4585, 0.0487, 0.2542], ["Cl", "4e", 0.1523, 0.6515, 0.4413]], "relaxed_in": "r²SCAN+rVV10", "starting_structure": "a measured one from the Crystallography Open Database"}, "ground_state": {"method": "r²SCAN+rVV10", "program": "our DFT code", "energy_above_hull_meV_per_atom": 497, "magnetic_order": "none"}, "notes_on_the_results": {"notes": ["What a shell has below the lowest energy that is counted, as in the 2s bands of N, O and F, is left out, so its count can be short. That limit may run through a band here, so the marks and centres of H 1s may depend on it.", "The remaining notes are on the crystal's structure and ground state.", "The crystal's relaxation began in space group P2_1 with 56 atoms in the primitive cell, and ended within 0.03 Å of the higher symmetry of space group P2_1/c."]}, "run_times": {"this_property": ["Our DFT code, r²SCAN+rVV10 single point with density of states (56 atoms, 45 k-points, 300-point k-mesh for the density of states): 6.5 min on 16 vCPUs (Intel Xeon)."]}}